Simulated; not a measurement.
{"formula": "CaLa5Zn6", "space_group": "Cmmm", "property": "magnetic ground state among collinear orders", "method": {"name": "r²SCAN", "program": "dft", "known_error": "On metals with no moment on V to Ni or in an f shell in our tests, it told rightly whether a magnet has a net moment or is an antiferromagnet in 4 of 7, gave moments to 7 of 18 that have no magnetic order, and made weak magnets' moments several times too large. Its competing phases and elements may have used any of our builds. Put on one zero, their energies agreed within 0.13 meV per atom in nine of ten, but about one magnetic run in fifty ended in another state."}, "notes": ["The moments are spins alone, and a site's is that within a sphere whose radius is about 0.4 of its atom's shortest bond.", "A label such as La1 counts that element's sites, in the structure's order.", "The polarisation is averaged over about 0.1 eV."], "caution": "Some of these results are doubtful; see the notes after them.", "values": {"magnetic_order": "ferromagnetic", "kind_of_order_is_decided_in_this_method": false, "net_moment_μB_per_formula_unit": 0.91, "magnetisation_T": 0.034, "site_moments_μB": {"La1": 0.1, "La3": 0.12}, "spin_polarisation_at_fermi_level_percent": 12, "list_of_orders": [{"order": "parallel spins", "energy_meV_per_magnetic_atom": 0}, {"order": "no moments", "energy_meV_per_magnetic_atom": 4.5}]}, "structure": {"cell": {"a": 5.299, "b": 15.862, "c": 7.473}, "sites": [["Ca", "2a", 0, 0, 0], ["La", "2d", 0, 0, 0.5], ["La", "4i", 0, 0.3368, 0], ["La", "4j", 0, 0.3284, 0.5], ["Zn", "4l", 0, 0.5, 0.2516], ["Zn", "8n", 0, 0.1649, 0.2443]], "relaxed_in": "r²SCAN", "starting_structure": "a calculated one from the Alexandria database"}, "ground_state": {"method": "r²SCAN", "program": "dft", "energy_above_hull_meV_per_atom": 10}, "notes_on_the_results": {"notes": ["By their coarse meshes of k-points, the list's energies can be several meV off.", "The magnetic order is undecided, since the lowest states are too close to rank with confidence. One of them has no moments, and the values are for another. DFT often gives a metal weak moments that the real one lacks, so this one's may not be real.", "No state is clearly lower than this one, of those found from seven collinear starts. The list's distances and energies, per magnetic atom, are from rougher runs with fewer k-points, on the structure relaxed from parallel spins. With the full k-points, and relaxed only where that promised a gain, the best other state lies 4.0 meV per magnetic atom higher. One rougher run, whose opposed spins are slight within the atomic spheres, ended 0.1 meV per magnetic atom below parallel spins, and isn't counted among the other states. The atoms that count as magnetic here are 3/5 of the La."]}}